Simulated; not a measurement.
{"formula": "LaSnF7", "space_group": "P2_1", "property": "band gap", "method": {"name": "HSE06, without phonons or spin–orbit coupling, but for the values that name the coupling", "program": "dft"}, "notes": ["The change that spin–orbit coupling makes to the gap is from HSE06 made self-consistent with it.", "Coordinates of k are in the reciprocal axes of the conventional cell."], "caution": "The crystal's structure or ground state is in some doubt; see the notes after the results.", "structure": {"cell": {"a": 6.29, "b": 5.808, "c": 8.459, "beta": 102.05}, "sites": [["La", "2a", 0.1621, 0, 0.1884], ["Sn", "2a", 0.3073, 0.0106, 0.7228], ["F", "2a", 0.0609, 0.7977, 0.7123], ["F", "2a", 0.0643, 0.6709, 0.0305], ["F", "2a", 0.1113, 0.2795, 0.7077], ["F", "2a", 0.2613, 0.001, 0.4861], ["F", "2a", 0.3588, 0.021, 0.9607], ["F", "2a", 0.4524, 0.729, 0.2739], ["F", "2a", 0.4781, 0.258, 0.2609]], "relaxed_in": "r²SCAN", "starting_structure": "a guess, made by putting other elements into another crystal's structure, and relaxing or resizing it with learned potentials"}, "values": {"band_gap_eV": 7.77, "gap_type": "direct", "valence_top_at": "Γ", "conduction_bottom_at": "Γ", "least_direct_gap_eV": 7.77, "band_gap_with_spin_orbit_eV": 7.77, "least_direct_gap_with_spin_orbit_eV": 7.77}, "ground_state": {"method": "r²SCAN", "program": "dft", "energy_above_hull_meV_per_atom": 6, "band_gap_eV": 6.38, "band_gap_with_spin_orbit_eV": 6.38, "magnetic_order": "none"}, "notes_on_the_results": {"notes": ["The valence bands are as high at the zone-boundary point k = (0.5, 0, −0.5), to within 0.01 eV.", "The remaining notes are on the crystal's structure and ground state.", "The crystal lies 6 meV per atom above another structure of this formula, one from the Materials Project in space group P2_1/c."], "on_the_method": {"known_error": "In our tests on 19 halides to which it gave over 6 eV, HSE06 was 2 eV narrower than the measured gap on average."}}, "run_times": {"this_property": ["HSE06 single point with band energies, 2 runs (18 atoms): 14 s (12 k-points, bands at 2 k-points) and 24 s (18 k-points, bands at 7 k-points) on 16 vCPUs (AMD EPYC).", "HSE06+SOC single point with band energies (18 atoms, 12 k-points, bands at 2 k-points): 82 s on 16 vCPUs (AMD EPYC).", "Together these used 32 vCPU-minutes."]}}